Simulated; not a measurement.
{"formula": "BaIn2PaCl8", "space_group": "Pmmm", "property": "electric field gradients and quadrupole couplings", "method": {"name": "r²SCAN+rVV10", "program": "dft", "known_error": "In our tests on 74 crystals, none a known magnet or with a U, 83 quadrupole couplings lay typically 10% from the measured ones, but small ones can be far off, and in four salts with nearly degenerate d orbitals Fe's Mössbauer splittings were mostly 1.6 to 3 times too large."}, "notes": ["The gradients are for atoms at rest. Vzz is the tensor's principal value of largest size. A coupling is the size of eQVzz/h, for the isotope's tabulated quadrupole moment Q (Stone, IAEA, INDC(NDS)-0833, 2021). A site's number counts its element's sites in the structure's order.", "Spin–orbit coupling is left out, which can move the gradients at and beside In and Pa. In our tests it moved some heavy elements' by next to nothing, and Bi's in Bi₂Se₃ by over half.", "The gradients are those of the magnetic state, whose order, uneven filling of the orbitals or slight distortion can give a site a gradient or an asymmetry that the structure's symmetry forbids. Where it makes a site's atoms differ, the largest is given. An NQR line leaves out the hyperfine field of that order, which would split it.", "The remaining notes are on the crystal's structure and ground state.", "Few compounds of Pa have been made, so a missing competing phase is likelier than usual.", "A partly filled 5f shell has several states in r²SCAN, and a calculation can end in one that is up to 0.1 eV per atom above the lowest, with another gap and another ranking of the magnetic orders.", "r²SCAN puts the filled 5f levels of protactinium too high and the empty ones too low, so the real gap may be much wider than r²SCAN's, as it was by 1.5 to 2 eV in our tests of three dioxides.", "With spin–orbit coupling a gap in r²SCAN+rVV10 is usually too narrow, so it needn't be nearer the real one than the gap without.", "r²SCAN+rVV10 can choose the wrong magnetic order, or give one to a crystal that really has none."], "caution": "Some of these results are doubtful; see the notes after them.", "values": {"sites": {"Ba": {"Vzz_1e21_V_per_m2": 4.82, "asymmetry": 0.88, "isotope": "137Ba", "quadrupole_coupling_size_MHz": 27.5, "highest_NQR_line_MHz": 15.4}, "In": {"Vzz_1e21_V_per_m2": 2.9, "asymmetry": 0.25, "isotope": "115In", "quadrupole_coupling_size_MHz": 54.2, "highest_NQR_line_MHz": 8.98}, "Pa": {"Vzz_1e21_V_per_m2": null}, "Cl1": {"Vzz_1e21_V_per_m2": -0.47, "asymmetry": 0.5, "Vzz_axis": "along a", "isotope": "35Cl", "quadrupole_coupling_size_MHz": 0.931, "highest_NQR_line_MHz": 0.484}, "Cl2": {"Vzz_1e21_V_per_m2": 5.91, "asymmetry": 0.78, "Vzz_axis": "along a", "isotope": "35Cl", "quadrupole_coupling_size_MHz": 11.7, "highest_NQR_line_MHz": 6.4}, "Cl3": {"Vzz_1e21_V_per_m2": 5.1, "asymmetry": 0.47, "Vzz_axis": "towards a neighbouring Pa", "isotope": "35Cl", "quadrupole_coupling_size_MHz": 10.1, "highest_NQR_line_MHz": 5.22}}}, "structure": {"cell": {"a": 4.923, "b": 7.475, "c": 9.802}, "sites": [["Ba", "1a", 0, 0, 0], ["In", "2t", 0.5, 0.5, 0.2458], ["Pa", "1c", 0, 0, 0.5], ["Cl", "2o", 0.5, 0.2518, 0], ["Cl", "2p", 0.5, 0.204, 0.5], ["Cl", "4u", 0, 0.2235, 0.2799]], "relaxed_in": "r²SCAN+rVV10", "starting_structure": "a calculated one from the Alexandria database"}, "ground_state": {"method": "r²SCAN+rVV10", "program": "dft", "energy_above_hull_meV_per_atom": 49, "magnetic_order": "antiferromagnetic"}, "notes_on_the_results": {"notes": ["In 10²¹ V/m², Vzz comes out as +15.8 (asymmetry 0.05) at Pa. That isn't given as a value, since the f shell may be partly filled, and this calculation can't be relied on for which of its orbitals are filled.", "By Löwdin's projections, Cl1's p orbital along the axis of Vzz holds 1.84 electrons, and the two across it 1.82 each on average; Cl2's p orbital along the axis of Vzz holds 1.71 electrons, and the two across it 1.82 each on average; Cl3's p orbital along the axis of Vzz holds 1.72 electrons, and the two across it 1.82 each on average. These counts move charge from anions to cations, so they compare only between sites with like neighbours, and to about 0.03 electron. In our tests an imbalance of under 0.2 electron followed the gradient poorly.", "Where the asymmetry is near 1, Vzz's sign and axis say little.", "The remaining notes are on the crystal's structure and ground state.", "The crystal's relaxation began in space group P2/m with 12 atoms in the primitive cell, and ended within 0.03 Å of the higher symmetry of space group Pmmm.", "The crystal's strongest bonds, judged by their lengths, formed layers before its relaxation, and now form a three-dimensional network.", "The ground state's moments on protactinium are the spins alone, without the orbital moments that spin–orbit coupling brings. The real moments on protactinium, and their order, may be quite different, or they may vanish."]}, "run_times": {"this_property": ["r²SCAN+rVV10 single point with electric field gradients, 2 runs (24 atoms, 72 k-points, spin-polarised): 2.3 to 14 min each on 16 vCPUs.", "r²SCAN+rVV10 single point (24 atoms, 72 k-points, spin-polarised): 25 min on 16 vCPUs (Intel Xeon).", "Together these used 11 vCPU-hours."]}}